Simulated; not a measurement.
{"material": "amorphous Sb₁₃Te₄₉Se₃₈", "family": "selector and phase-change alloys", "design": {"base": "Te", "second": "Se", "second_percent": 38, "third": "Sb", "third_percent": 13, "fourth": null, "fourth_percent": 0}, "nominal_atomic_percent": {"Sb": 13.0, "Se": 38.0, "Te": 49.0}, "method": "A learned potential (a NEP) made 4 melts of about 100 atoms at 1400 K. The DFT code then cooled them on r²SCAN+rVV10's own forces, from 1200 to 300 K at 14 K/ps under 0.3 GPa, at Γ, with large-core PAW datasets, a cutoff of 300 eV, a smearing of 0.15 eV, steps of 10 fs and a loose convergence of the electrons. It then relaxed the atoms and the volume at 0 K, with its usual datasets. The load was chosen to bring six trial glasses near their measured densities when a learned potential cooled them. So fast a quench leaves more disorder than a real glass has, and the composition may really crystallise or unmix. The DFT code calculated the cells in r²SCAN+rVV10 at Γ, without spin. A cell counts as relaxed if no force is over 0.15 eV/Å. A learned potential proposes how the ions follow a strain or a field, and directions in which it slides are pinned. That can leave one cell's modulus a fifth too high. The moduli are Voigt's averages, an upper bound. Neighbours are counted within 0.4 Å of the sum of their covalent radii but not across four-membered rings, and their means are over the atoms. The mean bond length averages each kind of bond's median. The formation energy is from the elements' crystals, in the same build and at the same cutoff but on their own k-meshes, with no correction. The electrons' responses are plain r²SCAN's. ε∞ and the Born charges are by perturbation theory, on a shifted 2×2×2 mesh. The spectrum is the DFT code's, of independent electrons on a 2×2×2 mesh, with the empty bands raised by HSE06's shift. Tauc's line is fitted where α is 100,000 to 400,000 per cm. The index is at 1550 nm, from that spectrum alone. The index leaves out the defects' absorption, below the Tauc gap or under 0.25 eV in r²SCAN. From that cut up to the foot of the range of Tauc's fit, or to 0.2 eV above the cut if that is higher, ε₂ is capped by a curve of Tauc's form, (1 − cut/E)², which is scaled to meet the spectrum there, so that ε₂ falls to zero with no step. That shape is a choice. The index's standard error holds the cut and the cap still. A nearly gapless cell's index can be a fifth from the others'. The gap between a cell's HSE06 levels is left out where its gap at Γ in r²SCAN+rVV10 is under 0.25 eV, as such a cell may have a lower state with spin. In plain r²SCAN the mean gap of the cells whose HSE06 gaps are given is 0.80 eV at Γ, but 0.64 eV on the spectrum's mesh, so a gap at Γ can overstate a cell's band gap.", "check_against_measurements": "None of these values has been checked against measurements.", "density_g_per_cm3": {"mean": 5.25, "standard_error": 0.035, "cells": 4}, "youngs_modulus_gpa": null, "refractive_index": {"mean": 3.65, "standard_error": 0.086, "cells": 4}, "static_dielectric_constant": {"mean": 21.664, "standard_error": 1.777, "cells": 3}, "tauc_gap_ev": {"mean": 0.988, "standard_error": 0.064, "cells": 4}, "mean_coordination": {"mean": 2.2, "standard_error": 0.012, "cells": 4}, "mean_bond_length_angstrom": {"mean": 2.667, "standard_error": 0.005, "cells": 4}, "formation_energy_ev_per_atom": {"mean": 0.022, "standard_error": 0.004, "cells": 4}, "reuss_lower_bound_on_youngs_modulus_gpa": null, "neighbours": {"Sb": {"Se": {"number": 2.442, "median_distance_angstrom": 2.626}, "Te": {"number": 0.673, "median_distance_angstrom": 2.877}}, "Se": {"Sb": {"number": 0.836, "median_distance_angstrom": 2.626}, "Se": {"number": 0.197, "median_distance_angstrom": 2.393}, "Te": {"number": 0.967, "median_distance_angstrom": 2.577}}, "Te": {"Sb": {"number": 0.179, "median_distance_angstrom": 2.877}, "Se": {"number": 0.75, "median_distance_angstrom": 2.577}, "Te": {"number": 1.184, "median_distance_angstrom": 2.796}}}, "spectrum": {"note": "Near and below the gap it includes the defect states that so fast a quench leaves. There one cell's transition can dominate, and so coarse a mesh can exaggerate it. Points that those lowest transitions dominate are left out.", "photon_energy_ev": [1.0, 1.5, 2.0, 2.5, 3.0, 3.5, 4.0], "epsilon_2": [1.418, 5.219, 11.639, 14.263, 14.581, 13.249, 10.875]}, "each_cells_hse06_gap_between_levels_at_gamma_ev": [0.822, 1.217, null, 1.439], "hse06_shift_of_the_spectrum_ev": 0.365, "each_cells_refractive_index": [3.538, 3.741, 3.839, 3.468], "notes_on_the_results": {"why_null": "Values of youngs_modulus_gpa and reuss_lower_bound_on_youngs_modulus_gpa that aren't known to be sound are left out.", "remarks": ["Cell 3 gave no response to a field. Its gap in r²SCAN is under 0.25 eV, at Γ or on a 2×2×2 mesh, which is too narrow for a response to a field.", "HSE06's highest filled and lowest empty levels at Γ may be a defect's.", "HSE06's shift is how much further apart it puts the six levels on each side of the gap, on average, than r²SCAN does.", "Tauc's line is fitted to the cells' mean r²SCAN spectrum of independent electrons, raised by HSE06's shift, where α is 100,000 to 400,000 cm⁻¹.", "The cells that have a spectrum have a mean density of 5.250 g/cm³.", "The index depends on the place and the shape of its cut. With a linear ramp from 0.2 eV below the cut to 0.2 eV above it, in place of the cap, it would be 3.713."]}, "run_times": ["melt and quench on a learned NEP in LAMMPS, and an anneal on PET-MAD-S 1.6, of which only 4 hot melts are used here, 6 runs (97 to 103 atoms): 679 to 1,114 s each on 4 vCPUs (AMD EPYC, Intel Xeon).", "r²SCAN+rVV10 dynamics in the DFT code, for one of a quench's four stages, 16 runs (97 to 103 atoms): 183 to 313 s each on one H100.", "r²SCAN+rVV10 relaxation, 4 runs (97 to 103 atoms): 122 to 639 s each on 8 vCPUs (AMD EPYC).", "r²SCAN optical spectrum and HSE06 levels in the DFT code, 4 runs (97 to 103 atoms): 123 to 235 s each on 16 vCPUs (AMD EPYC).", "r²SCAN+rVV10 elastic constants in the DFT code, with the ions' moves proposed by the learned potential PET-MAD-S 1.6, 4 runs (97 to 103 atoms): 244 to 605 s each on 16 vCPUs (AMD EPYC, Intel Xeon).", "r²SCAN response to a field in the DFT code, 3 runs (97 to 103 atoms): 24 to 33 s each on one H100.", "r²SCAN+rVV10 force constants in the DFT code, along moves proposed by the learned potential PET-MAD-S 1.6, 3 runs (97 to 103 atoms): 136 to 209 s each on 16 vCPUs (AMD EPYC)."]}